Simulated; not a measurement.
{"formula": "FePd2", "space_group": "P-3m1", "property": "Bader charges", "method": {"name": "r²SCAN, with Bader's analysis of the density", "program": "our DFT code", "known_error": "In our tests on over 100 crystals, our DFT code's and VASP's mean charges of an element differed by 0.01 e in the median, and by about 0.3 e at most, in perchlorates, where our DFT code's match a calculation with all the electrons."}, "notes": ["A Bader charge is not an oxidation state: in a salt it's usually smaller, and in an alloy it also counts how the atoms share the space.", "Our own script averages the atoms' charges, and gives any maximum of the density on a bond between two like atoms of a non-metal or metalloid to those atoms.", "Electrons between the atoms, as in an electride, count as an atom's unless the density has a maximum there.", "The remaining notes are on the crystal's structure and ground state.", "r²SCAN puts the magnetic metals Cr, Fe and Co too low in energy beside many of their compounds, so one that has been made can seem unstable, most of all where that element is among its competing phases.", "r²SCAN can give a metal moments that are too large, or that the real one lacks, and can choose the wrong order."], "caution": "The crystal's structure or ground state is in some doubt; see the notes after the results.", "structure": {"cell": {"a": 2.747, "c": 6.517}, "sites": [["Fe", "1a", 0, 0, 0], ["Pd", "2d", "1/3", "2/3", 0.3187]], "relaxed_in": "r²SCAN", "starting_structure": "a calculated one from the Materials Project"}, "values": {"mean_charges_e": {"Fe": 0.56, "Pd": -0.28}, "mean_basin_volumes_Å3": {"Fe": 11.3, "Pd": 15.6}}, "ground_state": {"method": "r²SCAN", "program": "our DFT code", "energy_above_hull_meV_per_atom": 51, "magnetic_order": "ferromagnetic"}, "notes_on_the_results": {"notes": ["The remaining notes are on the crystal's structure and ground state.", "The crystal lies 51 meV per atom above another structure of this formula, one from Alexandria in space group I4/mmm."]}, "run_times": {"this_property": ["Our DFT code, r²SCAN single point with Bader charges (3 atoms, 5,760 k-points, spin-polarised): 63 s on 4 vCPUs (AMD EPYC)."]}}